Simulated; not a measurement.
{"formula": "Na2Mn(AsO4)(CO3)", "space_group": "P2_1/m", "property": "effective masses", "method": {"name": "r²SCAN+U without spin–orbit coupling or phonons, as the bare bands' conductivity masses, averaged over each edge's carriers at 300 K", "program": "The DFT code and BoltzTraP2 26.3.1"}, "notes": ["A carrier's mass is the harmonic mean over directions.", "The distance to the next band is the least at one k-point, among the states within 0.1 eV of the edge.", "A density-of-states mass is that of one band with both spins which would hold as many carriers.", "The moments are held in their order, which a real crystal may have lost at 300 K. Another order, even of nearly the same energy, can halve or double a heavy mass.", "Values are capped at 50 mₑ. A heavier mass is only rough, and the interpolation's noise can make it far too light.", "These masses can depend strongly on the U, and with the same U two codes differed by a quarter in one of our tests. Real carriers in such a crystal may hop as small polarons, which are left out.", "Coordinates of k are in the reciprocal axes of the conventional cell.", "The remaining notes are on the crystal's structure and ground state.", "In our tests on oxides, the gap in r²SCAN with a U missed measured ones by 0.5 eV on average, and was about as often too wide as too narrow.", "r²SCAN+U can choose the wrong magnetic order, or give one to a crystal that really has none."], "caution": "Some of these results are doubtful; see the notes after them.", "structure": {"cell": {"a": 5.302, "b": 6.618, "c": 9.078, "beta": 90.5}, "sites": [["Na", "4f", 0.2179, 0.0012, 0.2787], ["Mn", "2e", 0.772, 0.25, 0.1494], ["C", "2e", 0.7034, 0.25, 0.4246], ["As", "2e", 0.3017, 0.25, 0.929], ["O", "2e", 0.165, 0.25, 0.0942], ["O", "2e", 0.5032, 0.25, 0.3451], ["O", "2e", 0.624, 0.25, 0.9539], ["O", "2e", 0.7133, 0.25, 0.5617], ["O", "2e", 0.9147, 0.25, 0.3469], ["O", "4f", 0.2216, 0.0474, 0.8269]], "relaxed_in": "r²SCAN+U (U = 1.7 eV on Mn)", "starting_structure": "a calculated one from the Materials Project"}, "values": {"electron_mass_mₑ": 1.8, "electron_masses_by_direction_mₑ": {"along b": 0.65, "along c": 8.0, "along a": 40}, "electron_density_of_states_mass_mₑ": 3.0, "effective_density_of_conduction_states_at_300_K_per_cm3": 1.3e+20, "conduction_bottom_at": "near k = (0.21, 0, 0.03)", "distance_to_the_next_conduction_band_of_its_spin_eV": 0.28, "distance_to_the_conduction_bottom_of_the_other_spin_eV": 2.31, "hole_mass_mₑ": 4.9, "hole_masses_by_direction_mₑ": {"along b": 1.8, "along a": 21, "along c": "over 50"}, "hole_density_of_states_mass_mₑ": 6.9, "effective_density_of_valence_states_at_300_K_per_cm3": 4.6e+20, "valence_top_at": "near k = (0, 0.45, 0.5)", "distance_to_the_next_valence_band_of_its_spin_eV": 0.0, "distance_to_the_valence_top_of_the_other_spin_eV": 0.95}, "ground_state": {"method": "r²SCAN+U", "program": "dft", "energy_above_hull_meV_per_atom": 0, "magnetic_order": "ferromagnetic", "kind_of_order_is_decided_in_this_method": false}, "notes_on_the_results": {"notes": ["Holes, whose edge lies at a point near k = (0, 0.45, 0.5): 1.82 mₑ along b, 20.9 along a and 94 along c, with a harmonic mean of 4.94. Their density-of-states mass, that of one band with both spins which would hold as many carriers as all their valleys do, is 6.94 mₑ. At the edge's own wavevector, the next band of its spin lies 0.01 eV lower. Among the states within 0.1 eV of the edge, that vertical distance falls to zero. The other spin's edge lies about 0.95 eV lower.", "The gap of these bands, 0.98 eV, is well under HSE06's, 2.31, but HSE06 can overstate the gaps of such compounds, so either may be the nearer.", "The remaining notes are on the crystal's structure and ground state.", "The magnetic order is undecided, since the lowest states are too close to rank with confidence."], "on_the_method": {"known_error": "We have no test on magnets or on bands as narrow as its holes', whose masses depend strongly on the functional and the U, and whose real carriers often hop as small polarons."}}, "run_times": {"this_property": ["r²SCAN+U single point with band energies, 6 runs (24 atoms, 120 k-points, spin-polarised): from 27 s (bands at 2 k-points) to 2.1 min (bands at 294 k-points) on 16 vCPUs, summing to 8.6 min.", "BoltzTraP2, band interpolation and Boltzmann transport (24 atoms, 4 bands, 566 irreducible k-points): 4 s on 4 vCPUs (AMD EPYC).", "Together these used 2.3 vCPU-hours."]}}